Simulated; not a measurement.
{"formula": "AgCu5F12", "space_group": "P-1", "property": "magnetic ground state among collinear orders", "method": {"name": "r²SCAN+U (U = 3 eV on Cu)", "program": "dft", "known_error": "It can choose the wrong order, or give one to a crystal that really has none, and on three antiferromagnets of divalent Cu in our tests, r²SCAN with a U made the strongest coupling 1.3 to 1.9 times the measured one. Its competing phases and elements may have used one too. Put on one zero, their energies agreed within 0.13 meV per atom in nine of ten, but about one magnetic run in fifty ended in another state."}, "notes": ["The moments are spins alone, and a site's is that within a sphere whose radius is about 0.4 of its atom's shortest bond.", "A label such as Cu1 counts that element's sites, in the structure's order.", "Where Cu is beyond divalent, the gap and the moments can be false: r²SCAN with a U gave both to LaCuO₃, whose films are paramagnetic metals (Wang et al., arXiv:2504.07369, 2025)."], "caution": "Some of these results are doubtful; see the notes after them.", "values": {"magnetic_order": "antiferromagnetic", "kind_of_order_is_decided_in_this_method": true, "net_moment_μB_per_formula_unit": 0.0, "site_moments_μB": {"Ag": [0.56, -0.56], "Cu1": [0.8, -0.8], "Cu2": [0.8, -0.8], "Cu3": [0.78, -0.78], "F3": [0.04, -0.04], "F6": [0.05, -0.05]}, "list_of_orders": [{"order": "the ground state's order (spins opposed in all of the Cu2–Cu2 pairs at 3.26 Å, all of the Cu1–Cu3 pairs at 3.29 Å, all of the Ag–Cu2 pairs at 3.47 Å, all of the Cu2–Cu3 pairs at 3.51 Å and all of the Cu1–Cu2 pairs at 3.51 Å)", "energy_meV_per_magnetic_atom": -15.5}, {"order": "spins opposed in none of the Cu2–Cu2 pairs at 3.26 Å, none of the Cu1–Cu3 pairs at 3.29 Å, none of the Ag–Cu2 pairs at 3.47 Å, all of the Cu2–Cu3 pairs at 3.51 Å and all of the Cu1–Cu2 pairs at 3.51 Å", "energy_meV_per_magnetic_atom": -12.3}, {"order": "spins opposed in all of the Cu2–Cu2 pairs at 3.26 Å, none of the Cu1–Cu3 pairs at 3.29 Å, all of the Ag–Cu2 pairs at 3.47 Å, all of the Cu2–Cu3 pairs at 3.51 Å and none of the Cu1–Cu2 pairs at 3.51 Å", "energy_meV_per_magnetic_atom": -8.6}, {"order": "Ag opposed to Cu (spins opposed in none of the Cu2–Cu2 pairs at 3.26 Å, none of the Cu1–Cu3 pairs at 3.29 Å, all of the Ag–Cu2 pairs at 3.47 Å, none of the Cu2–Cu3 pairs at 3.51 Å and none of the Cu1–Cu2 pairs at 3.51 Å)", "energy_meV_per_magnetic_atom": 0}]}, "structure": {"cell": {"a": 4.664, "b": 4.577, "c": 10.198, "alpha": 89.58, "beta": 82.39, "gamma": 89.53}, "sites": [["Ag", "1a", 0, 0, 0], ["Cu", "1h", 0.5, 0.5, 0.5], ["Cu", "2i", 0.0014, 1.0007, 0.6598], ["Cu", "2i", 0.4937, 0.4977, 0.1781], ["F", "2i", 0.2145, 0.8062, 0.5105], ["F", "2i", 0.2183, 0.8066, 0.1925], ["F", "2i", 0.2183, 0.7972, 0.8277], ["F", "2i", 0.2833, 0.3055, 0.3294], ["F", "2i", 0.2871, 0.3043, 0.6501], ["F", "2i", 0.306, 0.3271, 0.9803]], "relaxed_in": "r²SCAN+U (U = 3 eV on Cu)", "starting_structure": "a guess, made by putting other elements into another crystal's structure, and relaxing or resizing it with learned potentials"}, "ground_state": {"method": "r²SCAN+U", "program": "dft", "energy_above_hull_meV_per_atom": 9}, "notes_on_the_results": {"notes": ["By their coarse meshes of k-points, the list's energies can be several meV off.", "Spins are opposed in all of the Cu2–Cu2 pairs at 3.26 Å and in all of the Cu1–Cu3 pairs at 3.29 Å. The spins form alternating (101) layers, 1.5 Å apart.", "This is the lowest state found from 45 collinear starts. The list's distances and energies, per Ag or Cu atom, are from rougher runs with fewer k-points, on the structure relaxed from parallel spins. With the full k-points, and relaxed only where that promised a gain, this state lies 15.5 meV per Ag or Cu atom below the state that parallel spins led to. Relaxing this order promised next to no gain, so its structure is the one to which the parallel start relaxed. Some spins of a parallel start turned over by themselves, so there is no relaxed parallel state to compare with. The list leaves out further states, from −8.2 up.", "The electrons with a U may settle in several states, and this is the lowest that a search found in this cell.", "The crystal has moments on Ag, which has no U, and in our tests on such compounds the gap in r²SCAN+U was typically a third of HSE06's."]}}